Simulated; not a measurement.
{"formula": "NaBr2Cl6", "space_group": "C2/c", "property": "refractive index and optical absorption", "method": {"name": "r²SCAN+rVV10 by independent particles, moved to HSE06's gap, without excitons, local fields, phonons or spin–orbit coupling", "program": "dft", "known_error": "Our tests don't cover a spectrum that fails its checks."}, "notes": ["Coordinates of k are in the reciprocal axes of the conventional cell.", "The remaining notes are on the crystal's structure and ground state.", "r²SCAN+rVV10 can choose the wrong magnetic order, or give one to a crystal that really has none."], "caution": "Some of these results are doubtful; see the notes after them.", "structure": {"cell": {"a": 10.45, "b": 14.124, "c": 7.548, "beta": 99.31}, "sites": [["Na", "4e", 0, 0.0724, 0.25], ["Br", "8f", 0.2187, 0.3227, 0.2299], ["Cl", "8f", 0.0885, 0.4818, 0.4756], ["Cl", "8f", 0.083, 0.2237, 0.0509], ["Cl", "8f", 0.1443, 0.058, 0.5883]], "relaxed_in": "r²SCAN+rVV10", "starting_structure": "a calculated one from the Alexandria database"}, "values": {"refractive_index_at_589_nm": null, "onset_of_direct_absorption_at_1_per_μm_eV": null}, "ground_state": {"method": "r²SCAN+rVV10", "program": "dft", "energy_above_hull_meV_per_atom": 86, "magnetic_order": "ferromagnetic", "kind_of_order_is_decided_in_this_method": false}, "notes_on_the_results": {"notes": ["The unshifted direct gap is under 0.15 eV. The dipoles grow as one over that gap, and a shift doesn't shrink them, so the absorption near the edge can be far too high. So none of the figures in these notes is given as a value.", "Optical spectrum by independent particles, in the DFT code with r²SCAN+rVV10, without excitons, local fields, phonons or spin–orbit coupling. Every transition is moved up by 0.40 eV, which makes the least direct gap 0.47 eV, as in HSE06. That is also its band gap, to within 0.02 eV.", "The transition across r²SCAN+rVV10's least direct gap, at a point near k = (0.62, 0, −0.21), is weak: its Kane energy 2|p|²/m is 0.09 eV, as a mean over polarisations. No transition at that point up to 3.0 eV higher has a mean Kane energy of 1 eV. But absorption is strong just above that gap, from transitions at other k-points, so this one doesn't describe the edge, which is given no Kane energy.", "Averaged over polarisations, absorption reaches 1 per μm (10⁴ cm⁻¹) at 0.47 eV, which is 0.01 eV above the band gap of 0.45 eV, and 10 per μm at 0.53 eV. At 589 nm (2.10 eV) it is 11 per μm.", "Some polarisation reaches 1 per μm at 0.47 eV, and at 0.84 eV all of them do, a spread of 0.37 eV. The first polarisation lies along b and the last at 33° from a, 90° apart.", "Up to 7 eV, the mean ε₂, smoothed by 0.1 eV, has peaks of 26 at 0.6 eV, 1.6 at 2.1 eV and 10 at 4.4 eV.", "With the ions held, the mean permittivity is 13.89 in the static limit, for a long-wave index of 3.73 and a birefringence of 2.250. At 589 nm the mean refractive index is 1.92 (1.03 at 14° from c, 1.76 along b and 2.66 at 24° from a), with a birefringence of 1.626. That photon's energy lies above the direct gap, so the index there is the real part of a complex one, and can change fast with the wavelength. The mean index doesn't rise from 656 nm to 486, where it is 1.79 and 1.72, so it has no Abbe number.", "Sunlight (AM1.5G) offers 66.8 mA/cm² above the band gap of 0.45 eV, of which a film 500 nm thick on a mirror, with no reflection at its front, absorbs 65.8. With only the radiative loss of a perfect absorber with that gap, the film's efficiency would be 12.3%.", "The shift exceeds the gap that it corrects, so the strength of the absorption near the edge is uncertain. In a magnet one shift for all transitions is crude, and those within an ion's own shell, which colour many such crystals, are missing. Local fields, which are strong in a molecule or a molecular ion, would lower the index most along its bonds, and can halve the birefringence.", "The remaining notes are on the crystal's structure and ground state.", "The magnetic order is undecided, since a rougher run with opposed spins, which are slight within the atomic spheres, ended near or below parallel spins and wasn't followed up.", "In r²SCAN+rVV10, a gap as narrow as this crystal's is often half the real one, or less."]}, "run_times": {"this_property": ["HSE06 single point with band energies, 3 runs (18 atoms, 16 k-points, spin-polarised): from 32 s (bands at 8 k-points) to 49 s (bands at 10 k-points) on 16 vCPUs, summing to 1.9 min.", "r²SCAN+rVV10 single point with independent-particle optics (18 atoms, 200 k-points, 100-point k-mesh for the optics, 162 bands, k·p interpolation between the k-points, spin-polarised): 50 s on 16 vCPUs (AMD EPYC).", "r²SCAN+rVV10 single point with independent-particle optics (18 atoms, 200 k-points, 1 k-point for the optics, 24 empty bands, spin-polarised): 2.5 min on 16 vCPUs (Intel Xeon).", "Together these used 85 vCPU-minutes."]}}